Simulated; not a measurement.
{"formula": "MnRh6Zn", "space_group": "P4/mmm", "property": "orbital make-up of the electronic states", "method": {"name": "r²SCAN, with Löwdin's projections of the states", "program": "our DFT code", "known_error": "In our tests on 61 crystals, our DFT code and VASP agreed within 0.05 eV on a centre and 1 point on a share nine times in ten, but another choice of orbitals often changes a share by 10 to 60% of itself, and typically moves a centre by 0.1 eV, or by 0.3 for an early metal's d and 0.7 for a metal's p."}, "notes": ["Our DFT code projects the states on free atoms' orbitals, made orthogonal by Löwdin's method, and our own script averages over energy, so counts and shares are approximate.", "A shell's centre is the mean energy of the middle 80% of its filled states, over all its element's atoms, and its marks are the means around their 10% and 90% points. Its count includes its share of the bonds, so a formally empty shell has one too.", "In our tests against measurement (in arXiv:1505.05245 and arXiv:2007.11150), r²SCAN put the d states of Zn and Cd 1.6 to 3.2 eV too high.", "Energies are from the Fermi level, and states are counted down to −12 eV, or −17 for Zn 3d. A shell may have gaps between its marks, so its centre is a mean and needn't be a level. Weight in a distant band can pull a mark far out, and the centre too.", "Densities of states are of both spins, and are converged to about 5%, except beside narrow peaks and in dips. Those at the Fermi level are averaged over about 0.1 eV, so beside a steep edge they take in its tail.", "The rest of the states lies in shells that aren't named, such as most elements' outer s, or in no orbital, as between the atoms. Most metals' empty p shells aren't projected on, so their neighbours' counts and shares take in part of that weight.", "The remaining notes are on the crystal's structure and ground state.", "r²SCAN can give a metal moments that are too large, or that the real one lacks, and can choose the wrong order."], "structure": {"cell": {"a": 5.376, "c": 3.78}, "sites": [["Mn", "1a", 0, 0, 0], ["Rh", "2f", 0, 0.5, 0], ["Rh", "4k", 0.2491, 0.2491, 0.5], ["Zn", "1c", 0.5, 0.5, 0]], "relaxed_in": "r²SCAN", "starting_structure": "a calculated one from the Alexandria database"}, "values": {"filled_shells": {"Mn 3d": {"electrons_per_atom": 5.5, "centre_eV": -2.74, "lower_mark_eV": -4.8, "upper_mark_eV": -0.7}, "Rh 4d": {"electrons_per_atom": 8.3, "centre_eV": -2.66, "lower_mark_eV": -4.9, "upper_mark_eV": -0.5}, "Zn 3d": {"electrons_per_atom": 10.0, "centre_eV": -7.01, "lower_mark_eV": -7.1, "upper_mark_eV": -6.1}}, "states_at_the_fermi_level_per_eV_per_atom": 1.03, "mean_states_per_eV_per_atom_in_ranges_from_the_fermi_level": {"−1.5 to 0 eV": 1.48, "−0.3 to 0 eV": 1.3, "0 to 0.3 eV": 0.76, "0 to 1.5 eV": 0.76}, "shares_at_the_fermi_level_percent": {"Rh 4d": 84, "Mn 3d": 6, "the rest": 10}, "states_at_the_fermi_level_per_eV_per_atom_of_its_element": {"Mn 3d": 0.53, "Rh 4d": 1.14, "Zn 3d": 0.026}}, "ground_state": {"method": "r²SCAN", "program": "our DFT code", "energy_above_hull_meV_per_atom": 54, "magnetic_order": "antiferromagnetic"}, "notes_on_the_results": {"notes": ["Within 1.5 eV of the Fermi level the density of states, per eV and atom and averaged over about 0.1 eV, is highest (1.80) at −0.65 eV. Within 1.5 eV of the Fermi level it is lowest (0.38) at the upper end of that range."]}, "run_times": {"this_property": ["Our DFT code, r²SCAN single point with density of states (16 atoms, 225 k-points, 1,377-point k-mesh for the density of states, spin-polarised): 43 s on 16 vCPUs (AMD EPYC)."]}}